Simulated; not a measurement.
{"material": "amorphous Si₀.₅Zr₀.₅O₁.₄₅N₀.₃₆ on InAs", "family": "amorphous insulators on silicon, germanium and other cubic channels", "design": {"channel": "InAs", "host": "Zr", "guest": "Si", "share": 0.5, "nitrogen": 0.2}, "what": "one cell of amorphous Si₀.₅Zr₀.₅O₁.₄₅N₀.₃₆", "formula": "Zr19N14O55Si19", "method": "Quenched from the melt with the learned potential PET-MAD, which also gave the vibrations, and relaxed with its cell in r²SCAN (our DFT code). The gap with vibrations is from one snapshot, so its difference from the gap at rest is noisy. A gap is at Γ. It passes over one filled level for every 20 anions, and up to as many empty ones that are spread over fewer than ten atoms. The optical permittivity is from r²SCAN in VASP.", "check_against_measurements": {"summary": "This method failed its check, against internal photoemission from one group on 12 channels and photoemission from seven groups on silicon. Between channels, a change in the insulator's conduction edge over the channel's valence edge was 0.68 eV off (root mean square), where 0.5 was allowed and predicting no change gives 0.70. A change of insulator was 0.69 eV off for electrons, against 0.64, and 0.87 for holes, against 0.92. Without silica, both were about twice as far off as predicting no change. Against internal photoemission, the conduction edges of insulators other than silica lay 0.5 eV too low on silicon, on average, and 0.5 eV too high on germanium. Barriers for holes were 0.7 eV too high on average, and Al₂O₃'s and HfO₂'s on silicon 0.9 to 2.3 eV too high. Nine of the alloy channels weren't compared, SiGe among them. The channel's gap, which the barrier for electrons subtracts, is unchecked, as are the density, the permittivity and the bonds.", "properties": {}}, "caveats": ["By our own rule, a cell is partly crystallised if its cations' strongest Bragg peak is over half a perfect crystal's. Glassy ones have 0.15 to 0.4 of it, and some lie between.", "The hybrid's gaps of these glasses can miss those of real films by about 2 eV either way. Silica's is 9.9 eV against a measured 8.9 (Afanas'ev and Stesmans, 2000)."], "quench_ps": 13.8, "partly_crystallised": false, "density_g_cm3": 3.792, "optical_permittivity_zz": 3.622, "gap_ev": {"r2scan": 3.748, "hse06": 4.705, "dielectric_dependent_pbe0": 5.701, "dielectric_dependent_pbe0_with_vibrations": 5.19}, "cations": {"Si": {"anions_around": 4.0, "median_bond_angstrom": 1.648}, "Zr": {"anions_around": 6.053, "median_bond_angstrom": 2.149}}, "largest_force_left_ev_angstrom": 0.034, "structure_from_learned_potential": {"lattice_angstrom": [[11.403, 0.0, 0.0], [0.0, 11.403, 0.0], [0.0, 0.0, 11.403]], "sites_fractional": [["O", 0.481, 0.1201, 0.7405], ["Zr", 0.1978, 0.075, 0.3403], ["O", 0.4733, 0.9117, 0.6488], ["O", 0.5111, 0.5205, 0.4182], ["Si", 0.0078, 0.841, 0.5607], ["Si", 0.0983, 0.4224, 0.6298], ["Si", 0.6164, 0.404, 0.9112], ["Si", 0.2549, 0.2815, 0.912], ["Si", 0.4424, 0.7713, 0.6632], ["Zr", 0.7988, 0.4411, 0.2951], ["N", 0.0375, 0.132, 0.3899], ["O", 0.1707, 0.2328, 0.1824], ["O", 0.6198, 0.3445, 0.3001], ["O", 0.6885, 0.9209, 0.5314], ["O", 0.0968, 0.7522, 0.6183], ["O", 0.9718, 0.3307, 0.9894], ["O", 0.9884, 0.5082, 0.5983], ["Zr", 0.0923, 0.3759, 0.1255], ["O", 0.8783, 0.7786, 0.5236], ["O", 0.711, 0.7266, 0.3973], ["O", 0.1368, 0.1998, 0.9022], ["O", 0.6741, 0.1267, 0.9506], ["O", 0.3733, 0.5728, 0.0749], ["Si", 0.6235, 0.2925, 0.1628], ["O", 0.7798, 0.0575, 0.7185], ["N", 0.4006, 0.3373, 0.5513], ["O", 0.9908, 0.8025, 0.0586], ["O", 0.3522, 0.5463, 0.8468], ["O", 0.381, 0.3951, 0.2487], ["N", 0.4289, 0.743, 0.5175], ["O", 0.2989, 0.281, 0.7733], ["O", 0.9925, 0.6669, 0.8043], ["Zr", 0.2752, 0.3996, 0.4123], ["Zr", 0.8525, 0.5837, 0.5332], ["Zr", 0.3902, 0.4311, 0.7177], ["O", 0.1068, 0.7043, 0.2808], ["O", 0.9093, 0.2512, 0.5627], ["N", 0.2192, 0.502, 0.6633], ["O", 0.3104, 0.2143, 0.3595], ["Zr", 0.6089, 0.0406, 0.6306], ["O", 0.3195, 0.0513, 0.1805], ["Si", 0.2828, 0.5427, 0.9707], ["O", 0.4374, 0.0072, 0.9745], ["O", 0.3956, 0.8436, 0.1215], ["N", 0.084, 0.9512, 0.2255], ["O", 0.5491, 0.7051, 0.7274], ["O", 0.9141, 0.1941, 0.8327], ["Zr", 0.9857, 0.6478, 0.9981], ["Si", 0.8833, 0.956, 0.754], ["N", 0.5821, 0.3937, 0.0592], ["Zr", 0.9347, 0.0395, 0.2726], ["Zr", 0.4995, 0.5132, 0.1827], ["Si", 0.4925, 0.8293, 0.222], ["N", 0.9194, 0.0824, 0.0984], ["O", 0.8203, 0.9288, 0.3443], ["Zr", 0.3997, 0.9216, 0.4683], ["Zr", 0.8033, 0.2465, 0.6963], ["O", 0.2668, 0.0456, 0.5167], ["Si", 0.0021, 0.2642, 0.4496], ["O", 0.2153, 0.9461, 0.0014], ["O", 0.4896, 0.0885, 0.5093], ["Zr", 0.3562, 0.2288, 0.1822], ["Zr", 0.1781, 0.6575, 0.7466], ["O", 0.3198, 0.7571, 0.7322], ["N", 0.4869, 0.6896, 0.2849], ["O", 0.8185, 0.8298, 0.767], ["Zr", 0.5072, 0.1515, 0.915], ["Si", 0.7712, 0.8474, 0.446], ["O", 0.6127, 0.5396, 0.8693], ["O", 0.7666, 0.2816, 0.1527], ["Si", 0.0233, 0.2779, 0.8655], ["O", 0.9691, 0.9527, 0.6387], ["N", 0.1248, 0.3327, 0.5113], ["O", 0.7355, 0.3394, 0.8563], ["Si", 0.4259, 0.6372, 0.4163], ["Si", 0.8479, 0.6917, 0.799], ["Zr", 0.0427, 0.9617, 0.0261], ["Si", 0.0428, 0.576, 0.2716], ["Si", 0.6283, 0.5873, 0.7356], ["Si", 0.3388, 0.9627, 0.0661], ["O", 0.3524, 0.2193, 0.9938], ["O", 0.1711, 0.6321, 0.9415], ["N", 0.2171, 0.4058, 0.9887], ["O", 0.5067, 0.3363, 0.8445], ["Si", 0.6477, 0.6932, 0.2714], ["O", 0.0515, 0.8786, 0.4331], ["N", 0.7696, 0.6113, 0.6989], ["Zr", 0.5878, 0.3827, 0.4899], ["N", 0.9865, 0.5333, 0.1395], ["N", 0.751, 0.453, 0.4707], ["O", 0.0453, 0.3601, 0.7538], ["O", 0.5606, 0.4872, 0.6529], ["Si", 0.1258, 0.8396, 0.3162], ["O", 0.6566, 0.2265, 0.6039], ["O", 0.6323, 0.8104, 0.1868], ["O", 0.9291, 0.5748, 0.3605], ["O", 0.2581, 0.8803, 0.3559], ["Zr", 0.8254, 0.1946, 0.0033], ["O", 0.9613, 0.9756, 0.8683], ["O", 0.9368, 0.3295, 0.338], ["Zr", 0.3615, 0.1715, 0.6031], ["O", 0.5326, 0.1847, 0.1526], ["O", 0.2996, 0.5735, 0.4117], ["O", 0.8223, 0.6581, 0.9342], ["O", 0.1387, 0.4669, 0.2863], ["O", 0.4898, 0.9287, 0.3225], ["N", 0.6848, 0.565, 0.2178]]}, "structure_after_r2scan": {"lattice_angstrom": [[11.25, 0.276, 0.087], [0.276, 12.12, -0.129], [0.087, -0.129, 10.744]], "sites_fractional": [["O", 0.4984, 0.1233, 0.7418], ["Zr", 0.215, 0.0659, 0.3516], ["O", 0.4522, 0.8948, 0.6876], ["O", 0.5073, 0.53, 0.3975], ["Si", 0.9947, 0.8248, 0.5598], ["Si", 0.0988, 0.415, 0.629], ["Si", 0.6259, 0.3995, 0.9035], ["Si", 0.2569, 0.2834, 0.9123], ["Si", 0.4207, 0.7622, 0.6811], ["Zr", 0.8165, 0.4738, 0.2876], ["N", 0.048, 0.1354, 0.3892], ["O", 0.1848, 0.2549, 0.2056], ["O", 0.6403, 0.3574, 0.2978], ["O", 0.6453, 0.878, 0.5378], ["O", 0.0787, 0.7207, 0.5886], ["O", 0.9704, 0.3074, 0.9981], ["O", 0.9934, 0.5128, 0.6374], ["Zr", 0.0789, 0.3721, 0.1428], ["O", 0.8613, 0.7794, 0.5265], ["O", 0.718, 0.7369, 0.3583], ["O", 0.1492, 0.1979, 0.9007], ["O", 0.689, 0.1265, 0.9287], ["O", 0.3568, 0.5561, 0.0809], ["Si", 0.6404, 0.2914, 0.1614], ["O", 0.7759, 0.0511, 0.6959], ["N", 0.4154, 0.344, 0.5371], ["O", 0.0016, 0.8, 0.0605], ["O", 0.3358, 0.5396, 0.8399], ["O", 0.3881, 0.3877, 0.263], ["N", 0.4381, 0.742, 0.5247], ["O", 0.3098, 0.2827, 0.7676], ["O", 0.966, 0.6959, 0.8015], ["Zr", 0.2748, 0.4329, 0.4288], ["Zr", 0.8614, 0.5918, 0.554], ["Zr", 0.3955, 0.4226, 0.7142], ["O", 0.1137, 0.7099, 0.2787], ["O", 0.9054, 0.2639, 0.5453], ["N", 0.2246, 0.4899, 0.6351], ["O", 0.3405, 0.1865, 0.3819], ["Zr", 0.5983, 0.9903, 0.675], ["O", 0.3186, 0.0592, 0.1789], ["Si", 0.2647, 0.5282, 0.9712], ["O", 0.4491, 0.0237, 0.9715], ["O", 0.3838, 0.8554, 0.1007], ["N", 0.1023, 0.9441, 0.2277], ["O", 0.5169, 0.6979, 0.7657], ["O", 0.9284, 0.1889, 0.8129], ["Zr", 0.9687, 0.6558, 0.0021], ["Si", 0.8681, 0.9583, 0.7623], ["N", 0.5918, 0.3858, 0.0574], ["Zr", 0.9453, 0.022, 0.3004], ["Zr", 0.4982, 0.5048, 0.1848], ["Si", 0.4845, 0.8237, 0.1988], ["N", 0.9318, 0.0662, 0.1231], ["O", 0.8045, 0.9436, 0.3725], ["Zr", 0.4217, 0.9108, 0.4754], ["Zr", 0.7927, 0.2354, 0.6823], ["O", 0.2898, 0.041, 0.5284], ["Si", 0.0075, 0.2698, 0.4321], ["O", 0.2183, 0.9674, 0.9798], ["O", 0.5199, 0.0557, 0.5236], ["Zr", 0.3661, 0.2306, 0.2022], ["Zr", 0.159, 0.6371, 0.731], ["O", 0.2863, 0.7422, 0.7283], ["N", 0.4816, 0.6945, 0.2684], ["O", 0.7819, 0.8533, 0.7807], ["Zr", 0.5176, 0.1654, 0.9257], ["Si", 0.7521, 0.8423, 0.4428], ["O", 0.6157, 0.531, 0.8794], ["O", 0.7768, 0.2549, 0.1384], ["Si", 0.0293, 0.2682, 0.8622], ["O", 0.9747, 0.9222, 0.6636], ["N", 0.1214, 0.3418, 0.4947], ["O", 0.7448, 0.3414, 0.8327], ["Si", 0.4255, 0.6468, 0.4103], ["Si", 0.8182, 0.7201, 0.8099], ["Zr", 0.05, 0.9508, 0.0342], ["Si", 0.0533, 0.5886, 0.2734], ["Si", 0.6126, 0.5944, 0.7481], ["Si", 0.3405, 0.9784, 0.0534], ["O", 0.3579, 0.2319, 0.0035], ["O", 0.1467, 0.613, 0.9347], ["N", 0.2038, 0.4018, 0.9875], ["O", 0.5163, 0.3362, 0.8359], ["Si", 0.6433, 0.6921, 0.2397], ["O", 0.0394, 0.8786, 0.4325], ["N", 0.7473, 0.6388, 0.707], ["Zr", 0.6, 0.4003, 0.4865], ["N", 0.9762, 0.5411, 0.1469], ["N", 0.7611, 0.4829, 0.4701], ["O", 0.0625, 0.3522, 0.7568], ["O", 0.5546, 0.5035, 0.6514], ["Si", 0.1374, 0.8367, 0.3204], ["O", 0.6538, 0.2641, 0.581], ["O", 0.6203, 0.7948, 0.1434], ["O", 0.946, 0.5866, 0.3778], ["O", 0.2645, 0.8738, 0.3742], ["Zr", 0.848, 0.1603, 0.9982], ["O", 0.9227, 0.9936, 0.8925], ["O", 0.9544, 0.3384, 0.3078], ["Zr", 0.394, 0.1751, 0.5762], ["O", 0.5455, 0.1936, 0.1527], ["O", 0.2951, 0.5964, 0.414], ["O", 0.7994, 0.6892, 0.9537], ["O", 0.1504, 0.4839, 0.2819], ["O", 0.4926, 0.9169, 0.3084], ["N", 0.6841, 0.5638, 0.1996]]}, "run_times": ["r²SCAN and HSE06 on the channel's crystal in our DFT code (8 atoms): 52 s on 16 vCPUs (AMD EPYC).", "melt, quench and vibrations of the glass with PET-MAD, 6 runs (107 atoms): 1,983 to 2,077 s each on 4 vCPUs (AMD EPYC).", "r²SCAN relaxation of the glass in our DFT code, 6 runs (107 atoms): 164 to 730 s each on 16 vCPUs (AMD EPYC, Intel Xeon).", "levels of the glass in our DFT code, once with HSE06 and twice with dielectric-dependent PBE0, 6 runs (107 atoms): 337 to 569 s each on 16 vCPUs (Intel Xeon).", "melt and quench of the insulator on the channel with PET-MAD, 10 runs (268 atoms): 1,039 to 1,784 s each on 16 vCPUs (AMD EPYC).", "r²SCAN relaxation of the stack in our DFT code, 10 runs (268 atoms): 367 to 1,084 s each on 16 vCPUs (AMD EPYC, Intel Xeon)."]}